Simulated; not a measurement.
{"formula": "LaP3O9", "space_group": "C222_1", "property": "second-order optical susceptibility", "method": {"name": "r²SCAN perturbation theory to third order, for the electrons at low frequency with the ions held", "program": "The DFT code, with our own scripts for the figures over directions", "known_error": "In our tests on 17 crystals with gaps over 1.5 eV in r²SCAN, a main entry was typically 15% from the one measured with infrared light and at worst 3 times it, in NaNO₂, and small entries were far rougher."}, "notes": ["The response has local fields but no excitons, and keeps r²SCAN's own gap, which is about 5.6 eV on its k-mesh, though a mesh can miss the band edges.", "d is half of χ⁽²⁾, in Voigt's notation with x, y and z along a, b and c. Symmetry, and Kleinman's at low frequency, gives the entries that aren't listed, and all change sign in the inverted crystal.", "A powder's d is Kurtz and Perry's root mean square over orientations, which ignores phase matching. The largest d is a size, without its sign.", "Miller's ratio is the powder's d over the cube of the mean linear susceptibility.", "The remaining notes are on the crystal's structure and ground state.", "The gap in r²SCAN is typically 20 to 30% too narrow, by our tests."], "caution": "The crystal's structure or ground state is in some doubt; see the notes after the results.", "values": {"powder_d_pm_per_V": 0.38, "largest_d_with_pump_and_harmonic_polarised_alike_pm_per_V": 0.52, "light_polarised_for_that_d": "at θ = 55° from z and φ = 45° from x", "d_pm_per_V": {"d14": -0.45}, "refractive_indices_for_light_polarised": {"along a": 1.651, "along b": 1.639, "along c": 1.597}, "miller_ratio_pm_per_V": 0.083}, "measured": ["Measured on La(PO3)3 (amorphous): refractive index 1.6 (at 546.1 nm).", "Measured on La(PO3)3 (amorphous): refractive index 1.6 (at 546.06 nm, melt-quenched glass)."], "structure": {"cell": {"a": 8.678, "b": 11.314, "c": 7.424}, "sites": [["La", "4a", 0.1267, 0, 0], ["P", "4a", 0.7475, 0, 0], ["P", "8c", 0.0075, 0.3262, 0.451], ["O", "4b", 0, 0.3768, 0.25], ["O", "8c", 0.0231, 0.1976, 0.0438], ["O", "8c", 0.1384, 0.3916, 0.96], ["O", "8c", 0.15, 0.3725, 0.5356], ["O", "8c", 0.1563, 0.0194, 0.6658]], "relaxed_in": "r²SCAN", "starting_structure": "a measured one from the Crystallography Open Database"}, "ground_state": {"method": "r²SCAN", "program": "dft", "energy_above_hull_meV_per_atom": 0, "magnetic_order": "none"}, "notes_on_the_results": {"notes": ["The remaining notes are on the crystal's structure and ground state.", "Learned potentials relaxed some other structures of this formula and put them higher, and DFT didn't calculate them, so one may still be lower."]}, "run_times": {"this_property": ["r²SCAN DFPT Raman tensors and χ⁽²⁾ with their ground state (26 atoms, 3×3×3 k-mesh, further k-points of its own for the field's response): 73 s on 16 vCPUs (AMD EPYC)."]}}